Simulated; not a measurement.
{"formula": "Y3ScMg4", "space_group": "P4/mmm", "property": "electric field gradients and quadrupole couplings", "method": {"name": "r²SCAN", "program": "dft", "known_error": "In our tests on 74 crystals, none a known magnet or with a U, 83 quadrupole couplings lay typically 10% from the measured ones, but small ones can be far off, and in four salts with nearly degenerate d orbitals Fe's Mössbauer splittings were mostly 1.6 to 3 times too large."}, "notes": ["The gradients are for atoms at rest. Vzz is the tensor's principal value of largest size. A coupling is the size of eQVzz/h, for the isotope's tabulated quadrupole moment Q (Stone, IAEA, INDC(NDS)-0833, 2021). A site's number counts its element's sites in the structure's order.", "The gradients are those of the magnetic state, whose order, uneven filling of the orbitals or slight distortion can give a site a gradient or an asymmetry that the structure's symmetry forbids. Where it makes a site's atoms differ, the largest is given. An NQR line leaves out the hyperfine field of that order, which would split it."], "caution": "Some of these results are doubtful; see the notes after them.", "values": {"sites": {"Y1": {"Vzz_1e21_V_per_m2": -0.81, "asymmetry": 0.0}, "Y2": {"Vzz_1e21_V_per_m2": -0.7, "asymmetry": 0.0}, "Sc": {"Vzz_1e21_V_per_m2": 0.43, "asymmetry": 0.0, "Vzz_axis": "along c", "isotope": "45Sc", "quadrupole_coupling_size_MHz": 2.27, "highest_NQR_line_MHz": 0.486}, "Mg1": {"Vzz_1e21_V_per_m2": -0.04, "asymmetry": 0.0, "isotope": "25Mg", "quadrupole_coupling_size_MHz": 0.211, "highest_NQR_line_MHz": 0.063}, "Mg2": {"Vzz_1e21_V_per_m2": -0.08, "asymmetry": 0.0, "isotope": "25Mg", "quadrupole_coupling_size_MHz": 0.391, "highest_NQR_line_MHz": 0.117}}}, "structure": {"cell": {"a": 3.736, "c": 15.262}, "sites": [["Y", "1a", 0, 0, 0], ["Y", "2g", 0, 0, 0.2577], ["Sc", "1b", 0, 0, 0.5], ["Mg", "2h", 0.5, 0.5, 0.1288], ["Mg", "2h", 0.5, 0.5, 0.3882]], "relaxed_in": "r²SCAN", "starting_structure": "a calculated one from the Alexandria database"}, "ground_state": {"method": "r²SCAN", "program": "dft", "energy_above_hull_meV_per_atom": 7, "magnetic_order": "ferromagnetic", "kind_of_order_is_decided_in_this_method": false}, "notes_on_the_results": {"notes": ["At Y1, Y2, Mg1 and Mg2, a coarser mesh of k-points may change the gradient by up to a quarter, or by 0.04 × 10²¹ V/m² where it is small.", "The remaining notes are on the crystal's structure and ground state.", "The magnetic order is undecided, since the lowest states are too close to rank with confidence. DFT often gives a metal weak moments that the real one lacks, so this one's may not be real."]}, "run_times": {"this_property": ["r²SCAN single point with electric field gradients, 2 runs (8 atoms, spin-polarised): 2.4 min (1,936 k-points) and 3.1 min (864 k-points) on 16 vCPUs (AMD EPYC)."]}}